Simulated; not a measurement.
{"formula": "CuNb13O33", "space_group": "C2/m", "property": "point defect", "of": {"defect": "Mg on Cu's site"}, "method": {"name": "HSE06 supercell at one k-point, with the atoms held where r²SCAN left them after a search in PBEsol, and corrected for its size", "program": "VASP 6.6.1, with our DFT code for the band gap and the permittivities, and pydefect 0.10.1 for the correction"}, "notes": ["Only the nearest neighbours are listed, so longer bonds may be left out.", "A shallow level's depth isn't the hybrid's own, since the model takes its mass and permittivity from the study in r²SCAN.", "The remaining notes are on the crystal's structure and ground state.", "r²SCAN binds monovalent Cu in oxides too weakly against divalent Cu and the metal, by about 0.1 eV for each Cu atom in our test against measurement. So it makes Cu₂O unstable against CuO and Cu, though the real one is stable.", "r²SCAN puts Cu's and Ag's filled d levels too high, so such a compound's gap is typically 0.8 to 1.5 eV too narrow, and can close."], "caution": "Some of these results are doubtful; see the notes after them.", "values": {"host_band_gap_eV": 1.97, "stable_charges": [1, 0], "transition_levels": [{"charges": "+1/0", "above_valence_band_eV": 1.97, "below_conduction_band_eV": 0.0, "kind": "shallow donor"}]}, "structure": {"cell": {"a": 22.619, "b": 3.811, "c": 15.502, "beta": 91.55}, "sites": [["Cu", "2a", 0, 0, 0], ["Nb", "2c", 0, 0, 0.5], ["Nb", "4i", 0.0694, 0, 0.7285], ["Nb", "4i", 0.088, 0, 0.1805], ["Nb", "4i", 0.1389, 0, 0.9665], ["Nb", "4i", 0.156, 0, 0.4082], ["Nb", "4i", 0.2242, 0, 0.6384], ["Nb", "4i", 0.2927, 0, 0.8726], ["O", "2d", 0, 0.5, 0.5], ["O", "4i", 0.0125, 0, 0.2116], ["O", "4i", 0.0345, 0, 0.6198], ["O", "4i", 0.0731, 0, 0.0486], ["O", "4i", 0.0825, 0, 0.4531], ["O", "4i", 0.102, 0, 0.8649], ["O", "4i", 0.129, 0, 0.2896], ["O", "4i", 0.1526, 0, 0.6931], ["O", "4i", 0.1821, 0, 0.113], ["O", "4i", 0.1959, 0, 0.5267], ["O", "4i", 0.2235, 0, 0.9307], ["O", "4i", 0.2512, 0, 0.3624], ["O", "4i", 0.2664, 0, 0.7637], ["O", "4i", 0.3201, 0, 0.5989], ["O", "4i", 0.3456, 0, 0.0028], ["O", "4i", 0.3884, 0, 0.8336], ["O", "4i", 0.4294, 0, 0.2536]], "relaxed_in": "r²SCAN", "starting_structure": "a measured one from the Crystallography Open Database"}, "ground_state": {"method": "r²SCAN", "program": "our DFT code", "energy_above_hull_meV_per_atom": 3, "magnetic_order": "none"}, "notes_on_the_results": {"notes": ["By its imaginary polar vibration the perfect crystal would distort at 0 K, and these numbers are for the undistorted form.", "Charges from +1 to −1 were calculated, in a supercell of 141 atoms whose images lie 11.4 Å apart. There, at one mean-value k-point, away from Γ, VASP relaxed seven defect structures with PBEsol, and then, with r²SCAN, the best at each charge that the defect held. A relaxation stops, often at its first step in the second functional, once it is predicted to gain under 4 meV more in the first or 8 meV in the second, and that gain is counted. One that runs out of steps may have up to 50 meV left. The size correction (after Kumagai and Oba) uses a static permittivity taken as 42 to over 200 by axis. In our DFT code's perturbation theory with r²SCAN a polar vibration is imaginary, at 131i cm⁻¹, so the crystal has no static permittivity of its own, and that vibration is taken as real and very soft.", "VASP then ran HSE06 on two of the defect's structures and on the perfect cell, with the atoms held. Those are the states that were stable in r²SCAN or might become so, and the hybrid hasn't tested any other charge. The valence-band top is the perfect cell's highest level, moved by r²SCAN's step from its k-point to the true top, and the gap of 2.0 eV is HSE06's by our DFT code.", "As the Fermi level rises through the gap, the defect's charge goes from +1 to 0. (+1/0) is shallow: no deeper state of its electron was found, and a hydrogen-like model with a calculated band mass of 0.83 free-electron masses binds it by under 0.01 eV. No negative state was found to be stable in the gap.", "Counting from the valence-band top, the study from r²SCAN's energies, in the same gap, has (+1/0) shallow, under 0.01 eV from the conduction-band bottom by a hydrogen-like model.", "At a charge of +1, it has 4 O at 1.92 to 2.04 Å, where Cu had 2 O at 1.80 Å, and lies 1.1 Å off the site.", "In HSE06 some of the charge is in a band at a charge of 0, so that state is left out.", "At a charge of −1 the extra electrons spread widely from each of the search's usual starting structures that settled in PBEsol, whose conduction band lies too low. So two distorted starting structures were relaxed again at a k-point where that band lies 0.26 eV higher. None gave a settled structure with those electrons localised in the gap. A DX centre isn't ruled out.", "These further numbers aren't settled. A state at a charge of 0 isn't counted, since some of the charge is in a band. If it is counted, then by HSE06's own states, at +1 and 0, (+1/0) lies 0.06 eV below the conduction-band bottom. The energy of so spread an electron depends on the cell. At its one k-point, the perfect crystal's lowest empty level lies 0.03 eV above the conduction-band bottom, and the electron gains up to 0.07 eV by exchange with itself."], "on_the_method": {"known_error": "Twenty donors' levels were 0.13 eV from measured ones on average, but the eight deeper than 0.1 eV were 0.3 off and the worst 1.2."}}, "run_times": {"this_property": ["Our DFT code, r²SCAN single point (47 atoms, 20 k-points): 11 s on 16 vCPUs (AMD EPYC).", "Our DFT code, HSE06 single point with band energies (47 atoms, 20 k-points, bands at 3 k-points): 8.5 min on 32 vCPUs (Intel Xeon).", "Our DFT code, r²SCAN single point with band energies (47 atoms, 40 k-points, bands at 4 k-points): 11 s on 16 vCPUs (AMD EPYC).", "Our DFT code, r²SCAN DFPT Γ-point phonons, permittivity and Born charges with their ground state (47 atoms, 40 k-points, further k-points of its own for the field's response): 9.4 min on 16 vCPUs (AMD EPYC).", "pydefect, finite-size charge corrections, 10 runs: 3 to 4 s each on 4 vCPUs (AMD EPYC), summing to 35 s.", "Its runs, timed or not, include those on the perfect crystal, and the semilocal search for the defect's structures."]}}